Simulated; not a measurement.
{"formula": "MnS", "space_group": "Fm-3m", "property": "relaxed structure and ground state", "method": {"name": "PBE0", "program": "dft", "in_general": "The crystal is relaxed with density functional theory in a plane-wave PAW code, using PBE0, a hybrid functional with a quarter of exact exchange, with spin. DFT starts from a learned potential's guess (PET-MAD or PET-OMat) where that lies near the starting structure, and from the starting structure too where the guess goes far. A few collinear magnetic orders are tried wherever a moment survives, and the relaxation keeps the starting symmetry unless such an order lowers it. All this is at 0 K, for perfectly ordered crystals, without zero-point energy, spin–orbit coupling, a Hubbard U or long-range dispersion forces. Here r²SCAN relaxes each crystal first and searches its magnetic orders. PBE0 then relaxes it again on a coarser k-mesh, and its energy is corrected to the usual mesh by the change that r²SCAN shows between the two. In HSE06, where we tested it, that leaves an error of about 2 meV per atom in an insulator, and up to 20 in a metal. Where both functionals give a crystal no moments and a gap of over 0.15 eV, and r²SCAN shows that the coarser mesh displaces its structure, that is corrected in the same way."}, "values": {"volume_Å3_per_atom": 17.64, "density_g_per_cm3": 4.1, "formation_energy_eV_per_atom": -1.185, "band_gap_eV": 3.66, "least_direct_gap_eV": 4.27, "magnetic_order": "antiferromagnetic", "net_spin_moment_μB_per_formula_unit": 0.0, "largest_atomic_spin_moment_μB": 4.43}, "structure": {"cell": {"a": 5.206}, "sites": [["Mn", "4a", 0, 0, 0], ["S", "4b", 0.5, 0.5, 0.5]], "relaxed_in": "PBE0", "starting_structure": "a measured one from the Crystallography Open Database", "before_relaxation": {"space_group": "Fm-3m", "cell": {"a": 5.224}, "sites": [["Mn", "4a", 0, 0, 0], ["S", "4b", 0.5, 0.5, 0.5]]}}, "measured": ["Measured at an unlisted temperature: a = 5.224 Å (Wyckoff, Crystal Structures, volume 1, 1963; COD 9008675). The relaxed volume is 1.0% smaller."], "notes_on_the_results": {"notes": ["Relaxed MnS: space group Fm-3m, 2 atoms in the primitive cell, 17.64 Å³ per atom, 4.10 g/cm³", "Neighbours: Mn has 6 S at 2.60 Å [MnS₆ octahedron]. S has 6 Mn at 2.60 Å. The shortest Mn–Mn distance is 3.68 Å.", "DFT ends in this structure both from the starting structure and from a learned potential's guess.", "Formation energy: −1.185 eV per atom, from antiferromagnetic δ-Mn (space group Im-3m, not its usual form) and orthorhombic S₈ (space group Fddd).", "Magnetism: antiferromagnetic, with no net moment. Spins are opposed in half of the Mn–Mn pairs at 3.68 Å and in all at 5.21 Å. The spins form alternating (111) layers, 3.0 Å apart. The pairs that S bridges at over 140° are Mn–S–Mn at 5.21 Å (180°), all opposed. The moments within atomic spheres, whose radii are about 0.4 of each atom's shortest bond and so grow with it, are Mn ±4.43 μB. r²SCAN searched the magnetic orders from five collinear starts, and its best with opposed spins was then relaxed in PBE0, as were parallel spins. In PBE0 it lies 72 meV per Mn below them. In r²SCAN itself, the best order with opposed spins lies 116 meV per Mn below parallel spins.", "This order strains the crystal by up to 0.4%, which is averaged out in the structure above.", "r²SCAN had relaxed the crystal to 17.26 Å³ per atom.", "Band gap (PBE0): 3.66 eV, indirect. The least direct gap is 4.27 eV. That is in the zone of the magnetic cell, which is twice as large as the crystal's primitive cell and folds its bands. On this structure r²SCAN's gap is 1.78 eV, and its least direct gap is 2.22 eV."]}, "run_times": {"this_calculation": ["r²SCAN single point, 14 runs (spin-polarised): from 1 s (2 atoms, 6×6×6 k-mesh) to 22 s (4 atoms, 864 k-points, light settings) on 4 vCPUs, summing to 2.0 min.", "r²SCAN relaxation, 4 runs (spin-polarised): from 4 s (2 atoms, 1,024 k-points, 2 steps) to 37 s (4 atoms, 108 k-points, 5 steps) on 4 vCPUs (Intel Xeon), summing to 68 s.", "PBE0 single point, 4 runs (spin-polarised): from 4 s (2 atoms, 128 k-points) to 14 s (4 atoms, 64 k-points) on 16 vCPUs, summing to 37 s.", "PBEsol+U single point, 2 runs (spin-polarised): 1 s (4 atoms, 32 k-points) and 1 s (2 atoms, 4×4×4 k-mesh) on 4 vCPUs (AMD EPYC).", "PBE0 relaxation, 2 runs (spin-polarised): 10 s (2 atoms, 128 k-points, 3 steps) and 34 s (4 atoms, 64 k-points, 4 steps) on 16 vCPUs (AMD EPYC).", "r²SCAN single point with band energies, 2 runs (4 atoms, 500 k-points, spin-polarised): 7 s (bands at 8 k-points) and 8 s (bands at 99 k-points) on 4 vCPUs (AMD EPYC).", "PBE0 single point with band energies (4 atoms, 108 k-points, bands at 3 k-points, spin-polarised): 24 s on 16 vCPUs (AMD EPYC).", "Together these used 42 vCPU-minutes."]}}